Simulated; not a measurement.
{"formula": "BiF5", "space_group": "C2/c", "property": "Bader charges", "method": {"name": "r²SCAN+rVV10, with Bader's analysis of the density", "program": "our DFT code", "known_error": "In our tests on over 100 crystals, our DFT code's and VASP's mean charges of an element differed by 0.01 e in the median, and by about 0.3 e at most, in perchlorates, where our DFT code's match a calculation with all the electrons."}, "notes": ["Sites are numbered by element in the order of the structure's list, and are given only where an element's atoms differ by 0.05 e or more.", "A Bader charge is not an oxidation state: in a salt it's usually smaller, and in an alloy it also counts how the atoms share the space.", "Our own script averages the atoms' charges, and gives any maximum of the density on a bond between two like atoms of a non-metal or metalloid to those atoms.", "The values leave out spin–orbit coupling.", "The remaining notes are on the crystal's structure and ground state.", "The gap of a halide in r²SCAN+rVV10 is typically 25 to 35% too narrow, by our tests."], "caution": "The crystal's structure or ground state is in some doubt; see the notes after the results.", "values": {"mean_charges_e": {"Bi": 3.0, "F": -0.6}, "charges_of_unlike_sites_e": {"F1": -0.67, "F2": -0.58, "F3": -0.58}, "mean_basin_volumes_Å3": {"Bi": 11.9, "F": 14.7}}, "structure": {"cell": {"a": 9.681, "b": 4.891, "c": 7.96, "beta": 115.15}, "sites": [["Bi", "4a", 0, 0, 0], ["F", "4e", 0, 0.1624, 0.25], ["F", "8f", 0.0953, 0.3296, 0.9542], ["F", "8f", 0.2026, 0.1582, 0.6457]], "relaxed_in": "r²SCAN+rVV10", "starting_structure": "a calculated one from the Alexandria database"}, "ground_state": {"method": "r²SCAN+rVV10", "program": "our DFT code", "energy_above_hull_meV_per_atom": 7, "magnetic_order": "none"}, "notes_on_the_results": {"notes": ["The remaining notes are on the crystal's structure and ground state.", "The crystal's relaxation moved far from the starting structure.", "The crystal lies 7 meV per atom above another structure of this formula, a measured one (COD 1537392) in space group I4/m."]}, "run_times": {"this_property": ["Our DFT code, r²SCAN+rVV10 single point with Bader charges (12 atoms, 240 k-points): 8 s on 16 vCPUs (AMD EPYC)."]}}